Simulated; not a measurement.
{"formula": "C12H17NO3S", "space_group": "P-1", "property": "band gap", "method": {"name": "HSE06, without phonons or spin–orbit coupling, but for the values that name the coupling", "program": "dft", "known_error": "In our tests on crystals of molecules or rare-gas atoms, HSE06's gap was 2 to 4.6 eV narrower than our G₀W₀'s and 3.8 narrower than one measured band gap, though 0.3 above one edge of absorption."}, "notes": ["HSE06's band edges were sought on its k-mesh, at points where the ground state's bands lie at or near their edges, and where its own levels pointed to a narrower gap. So a place that symmetry doesn't fix is usually taken from those bands, and is only rough.", "Coordinates of k are in the reciprocal axes of the conventional cell."], "structure": {"cell": {"a": 8.002, "b": 9.281, "c": 9.407, "alpha": 85.17, "beta": 72.47, "gamma": 64.83}, "sites": [["C", "2i", -0.0007, 0.3884, 0.207], ["C", "2i", -0.0027, 0.799, 0.5449], ["C", "2i", 0.1389, 0.2641, 0.4043], ["C", "2i", 0.1379, 0.3562, 0.2796], ["C", "2i", 0.1367, 0.6744, 0.74], ["C", "2i", 0.1363, 0.7689, 0.6169], ["C", "2i", 0.1792, 0.1516, 0.7919], ["C", "2i", 0.2675, 0.92, 0.124], ["C", "2i", 0.3972, 0.0951, 0.7402], ["C", "2i", 0.454, 0.331, 0.6818], ["C", "2i", 0.4805, 0.8084, 0.0903], ["C", "2i", 0.4819, 0.5469, 0.2844], ["H", "2i", -0.0049, 0.8724, 0.4489], ["H", "2i", -0.0033, 0.4619, 0.1113], ["H", "2i", 0.1096, 0.2552, 0.7323], ["H", "2i", 0.1202, 0.1853, 0.9111], ["H", "2i", 0.143, 0.0554, 0.7727], ["H", "2i", 0.1807, 0.8684, 0.2047], ["H", "2i", 0.2459, 0.2435, 0.4612], ["H", "2i", 0.223, 0.9379, 0.0229], ["H", "2i", 0.2462, 0.4022, 0.2381], ["H", "2i", 0.2363, 0.0354, 0.1712], ["H", "2i", 0.2446, 0.8156, 0.5788], ["H", "2i", 0.3774, 0.5896, 0.2208], ["H", "2i", 0.4261, 0.5002, 0.3898], ["H", "2i", 0.4299, 0.1441, 0.9931], ["H", "2i", 0.4534, 0.0693, 0.6196], ["H", "2i", 0.4669, -0.0141, 0.7932], ["H", "2i", 0.5117, 0.6936, 0.0433], ["O", "2i", 0.2577, 0.5785, 0.975], ["O", "2i", 0.387, 0.7506, 0.8021], ["O", "2i", 0.4035, 0.3423, 0.5679], ["N", "2i", 0.4546, 0.2142, 0.7765], ["S", "2i", 0.322, 0.6248, 0.8244]], "relaxed_in": "r²SCAN+rVV10", "starting_structure": "a measured one from the Crystallography Open Database"}, "values": {"band_gap_eV": 4.93, "gap_type": "indirect, but nearly direct", "valence_top_at": "near k = (−0.07, 0.2, 0.43)", "conduction_bottom_at": "zone-boundary point k = (0, 0.5, 0)", "least_direct_gap_eV": 4.94, "least_direct_gap_at": "zone-boundary point k = (0, 0.5, 0)", "band_gap_with_spin_orbit_eV": 4.93}, "ground_state": {"method": "r²SCAN+rVV10", "program": "dft", "energy_above_hull_meV_per_atom": 169, "band_gap_eV": 3.96, "magnetic_order": "none"}, "notes_on_the_results": {"notes": ["Spin–orbit coupling doesn't change the gap in r²SCAN on this structure, and so is taken not to change HSE06's.", "The remaining notes are on the crystal's structure and ground state.", "Its volume ends 8% smaller than in the measured structure from which it began. The calculation leaves out thermal and zero-point expansion."]}, "run_times": {"this_property": ["HSE06 single point with band energies (68 atoms, 12 k-points, bands at 8 k-points): 38 s on 32 vCPUs (Intel Xeon).", "r²SCAN single point, 2 runs (68 atoms): 8 s (18 k-points) and 15 s (75 k-points) on 16 vCPUs (AMD EPYC).", "r²SCAN single point with band energies, 3 runs (68 atoms, 18 k-points): from 11 s (bands at 15 k-points) to 29 s (bands at 98 k-points) on 16 vCPUs (AMD EPYC), summing to 60 s.", "r²SCAN+SOC single point with band energies (68 atoms, 18 k-points, with a search for the band edges over many further k-points): 1.8 min on 16 vCPUs (Intel Xeon).", "Together these used 70 vCPU-minutes.", "Of these, the runs added for a study of the band edges with spin–orbit coupling (methods run: r²SCAN, r²SCAN+SOC) used 50 vCPU-minutes.", "A calculation may also rest on runs that weren't added for it."]}}